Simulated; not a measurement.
{"formula": "Fe5Rh4Pd", "space_group": "P4/mmm", "property": "magnetic moments under pressure", "method": {"name": "r²SCAN, from cells of slightly less and more volume with the shape and atoms relaxed, at 0 K", "program": "dft", "known_error": "In our tests of r²SCAN on three strongly magnetic metals, the net moment's fall with pressure was within 12% of the measured one in two of them, but three times too small in YFe₂, and in 29 crystals whose d ln m/d ln V was 1 or more, another meta-GGA found no magnetic order in half, and typically differed by a factor of two in the rest."}, "notes": ["The remaining notes are on the crystal's structure and ground state.", "r²SCAN puts the magnetic metals Cr, Fe and Co too low in energy beside many of their compounds, so one that has been made can seem unstable, most of all where that element is among its competing phases.", "r²SCAN can give a metal moments that are too large, or that the real one lacks, and can choose the wrong order."], "caution": "Some of these results are doubtful; see the notes after them.", "structure": {"cell": {"a": 3.002, "c": 14.984}, "sites": [["Fe", "1a", 0, 0, 0], ["Fe", "2g", 0, 0, 0.1988], ["Fe", "2g", 0, 0, 0.3968], ["Rh", "2h", 0.5, 0.5, 0.0996], ["Rh", "2h", 0.5, 0.5, 0.299], ["Pd", "1d", 0.5, 0.5, 0.5]], "relaxed_in": "r²SCAN", "starting_structure": "a calculated one from the Alexandria database"}, "values": {"log_moment_slope_with_log_volume": 0.22, "hydrostatic_bulk_modulus_GPa": 206}, "ground_state": {"method": "r²SCAN", "program": "dft", "energy_above_hull_meV_per_atom": 34, "magnetic_order": "ferromagnetic", "kind_of_order_is_decided_in_this_method": false}, "notes_on_the_results": {"notes": ["With 2% less and more volume (steps of 0.02 in ln V), and the shape and atoms relaxed, in the same magnetic order, the pressure changes by +4.31 and −3.92 GPa, which is a bulk modulus of 206 GPa. Each 1% of volume changes a by 0.30% and c by 0.39%.", "The integral of the spin density's size, which is 2.26 μB per atom, changes by −0.47% when squeezed and by +0.43% when stretched, so d ln m/d ln V is 0.22. The net moment changes by −0.056 and +0.044 μB per formula unit.", "Its elastic constants didn't settle whether the structure is mechanically stable, and these results are for it with its symmetry kept.", "The remaining notes are on the crystal's structure and ground state.", "The crystal's relaxation moved far from the starting structure.", "The magnetic order is undecided, since the lowest states are too close to rank with confidence.", "The ground state leaves out spin–orbit coupling, which is strong on Rh, and can change or remove the moments, and with them the order and any gap."]}, "run_times": {"this_property": ["r²SCAN relaxation in a fixed cell, 7 runs (10 atoms, 676 k-points, spin-polarised, 3 steps): 29 to 67 s each on 16 vCPUs (Intel Xeon), summing to 5.0 min."]}}